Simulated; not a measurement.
{"formula": "NbNiIn", "space_group": "I4mm", "property": "relaxed structure and formation energy", "method": {"name": "r²SCAN", "program": "dft", "known_error": "On alloys and other crystals with few anions or none in our tests, it missed measured formation enthalpies by 0.05 eV per atom and volumes by 1.5% on average. Its competing phases and elements may have used any of our builds. Put on one zero, their energies agreed within 0.13 meV per atom in nine of ten, but about one magnetic run in fifty ended in another state."}, "notes": ["A learned potential took the relaxation's first steps, and DFT finished it. No distortion of lower symmetry was looked for, except any that an order of spins or orbitals brings, so the crystal may be unstable against one.", "The hull is built from a list of measured and predicted phases of these elements, in the same method. Most of those were relaxed by a learned potential and then loosely by DFT, which in a few left the potential's cell as it was.", "In our tests the cohesive energies of 22 transition metals missed by 0.4 eV per atom on average, and a compound carries its elements' errors in proportion.", "The states at the Fermi level are averaged over about 0.1 eV.", "The formation energy is relative to bcc Nb, ferromagnetic fcc Ni and tetragonal In.", "Our list of phases has no other structure of this formula, so none was compared.", "The relaxed crystal is itself among the listed phases, one from the Materials Project."], "structure": {"cell": {"a": 2.97, "c": 11.041}, "sites": [["Nb", "2a", 0, 0, 0], ["Ni", "2a", 0, 0, 0.3564], ["In", "2a", 0, 0, 0.7003]], "relaxed_in": "r²SCAN", "before_relaxation": {"source": "a calculated one from the Materials Project", "space_group": "I4mm", "cell": {"a": 3.035, "c": 10.978}, "sites": [["Nb", "2a", 0, 0, 0], ["Ni", "2a", 0, 0, 0.3679], ["In", "2a", 0, 0, 0.7036]]}}, "values": {"formation_energy_eV_per_atom": -0.116, "energy_above_hull_meV_per_atom": 116, "cohesive_energy_eV_per_atom": 4.61, "band_gap_eV": 0.0, "states_at_fermi_level_per_eV_per_atom": 0.8, "unenhanced_sommerfeld_coefficient_mJ_per_K2_per_mol_of_atoms": 1.88, "density_g_per_cm3": 9.08, "volume_Å3_per_atom": 16.23, "magnetic_order": "none", "dimensions_of_bonding": 3, "is_polar": true, "nearest_neighbours_Å": {"Nb–Ni": 2.63, "Ni–In": 2.72}, "neighbours": {"Nb": "4 Ni at 2.63 Å, 4 Nb at 2.97 Å and 5 In (4 at 3.05 and 1 at 3.31 Å)", "Ni": "4 Nb at 2.63 Å, 4 In at 2.72 Å and 4 Ni at 2.97 Å [distorted cuboctahedron]", "In": "4 Ni at 2.72 Å, 4 In at 2.97 Å and 5 Nb (4 at 3.05 and 1 at 3.31 Å)"}, "lowest_mixture_of_other_formulas": [{"formula": "Nb2Ni2In", "space_group": "P4_2/mnm", "share_of_atoms": 0.714, "formation_energy_eV_per_atom": -0.256, "structure_is_by_analogy": true}, {"formula": "Nb2In5", "space_group": "P4/mbm", "share_of_atoms": 0.167, "formation_energy_eV_per_atom": -0.135, "structure_is_by_analogy": true}, {"formula": "Ni2In3", "space_group": "P-3m1", "share_of_atoms": 0.119, "formation_energy_eV_per_atom": -0.223, "structure_is_from": "the Materials Project"}], "energy_above_that_mixture_meV_per_atom": 116}, "notes_on_the_results": {"notes": ["No lower state came from starting with parallel or opposed spins."]}, "run_times": {"relaxation_and_ground_state": ["The learned potential PET-OMat, first guess at the structure, which DFT may not use (3 atoms): 11 s on 4 vCPUs (AMD EPYC).", "r²SCAN single point, 9 runs: from 5 s (3 atoms, 800 k-points, light settings) to 36 s (6 atoms, 400 k-points, spin-polarised, light settings) on 4 vCPUs (Intel Xeon), summing to 2.3 min.", "r²SCAN relaxation (3 atoms, 800 k-points, 6 steps): 9 s on 4 vCPUs (Intel Xeon).", "r²SCAN relaxation (3 atoms, 4,096 k-points, 6 steps): 13 s on 16 vCPUs (Intel Xeon).", "r²SCAN single point with band energies (3 atoms, 1,125 k-points, bands at 351 k-points): 13 s on 4 vCPUs (Intel Xeon).", "Together these used 15 vCPU-minutes."]}}